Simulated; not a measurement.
{"formula": "SrMg2S3", "space_group": "P-3m1", "property": "relaxed structure and formation energy", "method": {"name": "r²SCAN", "program": "dft", "known_error": "On compounds other than oxides and halides in our tests, it missed measured formation enthalpies by 0.06 eV per atom and volumes by 1.6% on average. Its competing phases and elements may have used any of our builds. Put on one zero, their energies agreed within 0.13 meV per atom in nine of ten, but about one magnetic run in fifty ended in another state."}, "notes": ["A learned potential took the relaxation's first steps, and DFT finished it. No distortion of lower symmetry was looked for, except any that an order of spins or orbitals brings, so the crystal may be unstable against one.", "The hull is built from a list of measured and predicted phases of these elements, in the same method. Most of those were relaxed by a learned potential and then loosely by DFT, which in a few left the potential's cell as it was.", "A label such as S1 counts that element's sites, in the structure's order.", "Our list of phases has no other structure of this formula, so none was compared.", "The gap in r²SCAN is typically 20 to 30% too narrow, by our tests."], "structure": {"cell": {"a": 3.875, "c": 9.542}, "sites": [["Sr", "1a", 0, 0, 0], ["Mg", "2d", "1/3", "2/3", 0.3461], ["S", "1b", 0, 0, 0.5], ["S", "2d", "1/3", "2/3", 0.8029]], "relaxed_in": "r²SCAN", "before_relaxation": {"source": "a calculated one from the Open Quantum Materials Database", "space_group": "P-3m1", "cell": {"a": 3.885, "c": 9.534}, "sites": [["Sr", "1a", 0, 0, 0], ["Mg", "2d", "1/3", "2/3", 0.3459], ["S", "1b", 0, 0, 0.5], ["S", "2d", "1/3", "2/3", 0.8028]]}}, "values": {"formation_energy_eV_per_atom": -1.863, "energy_above_hull_meV_per_atom": 76, "cohesive_energy_eV_per_atom": 4.21, "band_gap_eV": 3.0, "gap_is_direct": false, "least_direct_gap_eV": 3.62, "density_g_per_cm3": 3.11, "volume_Å3_per_atom": 20.68, "magnetic_order": "none", "dimensions_of_bonding": 3, "is_polar": false, "nearest_neighbours_Å": {"Mg–S": 2.65, "Sr–S": 2.92}, "neighbours": {"Sr": "6 S at 2.92 Å [SrS₆ octahedron, angles 83 to 97°]", "Mg": "6 S (3 at 2.65 and 3 at 2.68 Å) [MgS₆ octahedron, angles 87 to 94°]", "S1": "6 Mg at 2.68 Å", "S2": "3 Mg at 2.65 Å and 3 Sr at 2.92 Å"}, "shortest_distances_of_other_pairs_Å": {"Mg–Mg": 3.69, "Sr–Sr": 3.87, "Sr–Mg": 3.99}, "lowest_mixture_of_other_formulas": [{"formula": "MgS", "space_group": "Fm-3m", "share_of_atoms": 0.667, "formation_energy_eV_per_atom": -1.677, "structure_is_from": "the Materials Project"}, {"formula": "SrS", "space_group": "Fm-3m", "share_of_atoms": 0.333, "formation_energy_eV_per_atom": -2.464, "structure_is_from": "the Materials Project"}], "energy_above_that_mixture_meV_per_atom": 76}, "notes_on_the_results": {"notes": ["Through its 6 S, Sr shares edges with 6 Sr and 6 Mg, and corners with 6 Mg. Through its 6 S, Mg shares edges with 3 Sr and 9 Mg, and corners with 3 Sr and 3 Mg (Mg–S–Mg 180°).", "The formation energy is relative to fcc Sr (ferromagnetic in r²SCAN, unlike the real metal; the moments lower that metal by about 8 meV per Sr atom), hcp Mg and orthorhombic S₈.", "No moments survive from a start with parallel spins.", "The band gap is indirect, from Γ to M. The least direct gap lies at Γ."]}, "run_times": {"relaxation_and_ground_state": ["The learned potential PET-MAD, first guess at the structure, which DFT may not use (6 atoms): 13 s on 4 vCPUs (AMD EPYC).", "r²SCAN single point, 2 runs (6 atoms): 7 s (72 k-points, spin-polarised) and 8 s (400 k-points) on 4 vCPUs (AMD EPYC).", "r²SCAN relaxation (6 atoms, 72 k-points, 4 steps): 8 s on 4 vCPUs (AMD EPYC).", "r²SCAN single point with band energies, 2 runs (6 atoms, 72 k-points): 5 s (bands at 9 k-points) and 8 s (bands at 77 k-points) on 4 vCPUs (AMD EPYC).", "Together these used 3.3 vCPU-minutes."]}}